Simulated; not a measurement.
{"formula": "Li3Sr2USe6", "space_group": "C2/m", "property": "refractive index and optical absorption", "method": {"name": "r²SCAN+rVV10 by independent particles, moved to HSE06's gap, without excitons, local fields, phonons or spin–orbit coupling", "program": "dft", "known_error": "We have no test on magnets, and in our tests on 54 other crystals with direct gaps over 1.2 eV, it missed the refractive index measured below the gap by 3% on average."}, "notes": ["In a magnet one shift for all transitions is crude, and those within an ion's own shell, which colour many such crystals, are missing. With uranium, spin–orbit coupling could lower the edge by anything from almost nothing to about 1.2 eV, and no value from this spectrum is corrected for that. If p, d or f levels of uranium form a band edge, spin–orbit coupling mixes them, which can brighten a weak or forbidden transition, though not one that parity forbids, and can shrink the spread between polarisations. r²SCAN+rVV10 misplaces the f levels of uranium, so the transitions from or to them are unreliable.", "Spin–orbit coupling, which is left out, splits a partly filled f shell, and may change the gap and this spectrum markedly.", "The onsets share the error of HSE06's gap. We have no test on such magnets, and in our tests on four magnetic dioxides of actinides HSE06 missed the measured gap by 0.3 eV on average.", "The remaining notes are on the crystal's structure and ground state.", "A partly filled 5f shell has several states in r²SCAN, and a calculation can end in one that is up to 0.1 eV per atom above the lowest, with another gap and another ranking of the magnetic orders.", "The ground state's moments on uranium are the spins alone, without the orbital moments that spin–orbit coupling brings. The real moments on uranium, and their order, may be quite different, or they may vanish.", "r²SCAN puts the filled 5f levels of uranium too high and the empty ones too low, so the real gap may be much wider than r²SCAN's.", "With spin–orbit coupling a gap in r²SCAN+rVV10 is usually too narrow, so it needn't be nearer the real one than the gap without.", "r²SCAN+rVV10 can choose the wrong magnetic order, or give one to a crystal that really has none."], "caution": "The crystal's structure or ground state is in some doubt; see the notes after the results.", "structure": {"cell": {"a": 7.289, "b": 12.988, "c": 6.798, "beta": 109.58}, "sites": [["Li", "2a", 0, 0, 0], ["Li", "4g", 0, 0.3663, 0], ["Sr", "4h", 0, 0.1711, 0.5], ["U", "2d", 0, 0.5, 0.5], ["Se", "4i", 0.2653, 0, 0.7452], ["Se", "8j", 0.2306, 0.3511, 0.7609]], "relaxed_in": "r²SCAN+rVV10", "starting_structure": "a calculated one from the Alexandria database"}, "values": {"refractive_index_at_long_wavelengths": 2.39, "electronic_permittivity": 5.72, "refractive_index_at_589_nm": 2.65, "refractive_index_at_589_nm_by_polarisation": {"along b": 2.63, "along a": 2.63, "perpendicular to the ab plane": 2.67}, "birefringence_at_long_wavelengths": 0.007, "birefringence_at_589_nm": 0.042, "abbe_number": null, "onset_of_direct_absorption_at_1_per_μm_eV": 2.46, "onset_above_band_gap_eV": 0.23, "onset_of_direct_absorption_at_10_per_μm_eV": 2.65, "direct_absorption_at_589_nm_per_μm": 0, "efficiency_of_an_ideal_solar_cell_0.5_μm_thick_by_direct_absorption_percent": 13.8}, "ground_state": {"method": "r²SCAN+rVV10", "program": "dft", "energy_above_hull_meV_per_atom": 20, "magnetic_order": "antiferromagnetic"}, "notes_on_the_results": {"notes": ["Every transition is moved up by 0.77 eV, which makes the least direct gap 2.23 eV, as in HSE06. That is also its band gap.", "The transition across r²SCAN+rVV10's least direct gap is forbidden or nearly so: its Kane energy 2|p|²/m is under 0.01 eV. The first transition at that point whose mean Kane energy is 1 eV or more lies 2.92 eV higher.", "Some polarisation reaches 1 per μm at 2.35 eV, and at 2.51 eV all of them do, a spread of 0.16 eV. The first polarisation lies at 14° from c and the last nearly perpendicular to the bc plane, 68° apart.", "Up to 9 eV, the mean ε₂, smoothed by 0.1 eV, has peaks of 4.0 at 3.1 eV, 5.9 at 5.4 eV and 7.1 at 8.1 eV.", "The mean index rises by 0.4176 from 656 to 486 nm, for an Abbe number of 3.9, which doesn't count, since the crystal absorbs at or near those wavelengths.", "Sunlight (AM1.5G) offers 10.1 mA/cm² above the band gap of 2.23 eV, of which a film 500 nm thick on a mirror, with no reflection at its front, absorbs 7.8. With only the radiative loss of a perfect absorber with that gap, a film's efficiency would be 13.8%.", "The remaining notes are on the crystal's structure and ground state.", "The ground state's band edges weren't searched for again with spin–orbit coupling, so its gap with that may be too wide."]}, "run_times": {"this_property": ["HSE06 single point with band energies (24 atoms, 12 k-points, bands at 6 k-points, spin-polarised): 44 min on 16 vCPUs (Intel Xeon).", "HSE06 single point with band energies (24 atoms, 12 k-points, bands at 6 k-points, spin-polarised): 13 min on 32 vCPUs (Intel Xeon).", "PBEsol+U single point, 2 runs (24 atoms, 9 k-points, spin-polarised): 35 to 50 s each on 4 vCPUs (Intel Xeon).", "PBEsol+U search for the lowest filling of the orbitals (24 atoms, 9 k-points, spin-polarised, light settings): 50 s on 4 vCPUs (Intel Xeon).", "r²SCAN+rVV10 single point with independent-particle optics, 2 runs (24 atoms, 60 k-points, spin-polarised): 2.3 min (1 k-point for the optics, 80 empty bands) and 45 min (154 empty bands, k·p interpolation between the k-points) on 16 vCPUs (Intel Xeon).", "Together these used 31 vCPU-hours."]}}